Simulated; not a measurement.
{"material": "amorphous ZrO₂", "defect": "Os in place of Zr", "method": "These results are calculated by density functional theory, in the hybrid HSE06 unless a key names another functional. The film is modelled by 6 periodic cells, with no surface, which were chosen from 12 for a low energy and a wide gap. First the learned potential PET-MAD-S 1.6 quenched them from the melt at about 70 K/ps, with springs to keep hot anions from pairing. r²SCAN then aged each by keeping whichever of over 100 local disturbances lowered it, and r²SCAN+rVV10 relaxed it to zero stress. Plain r²SCAN then relaxed its atoms once more. Each site is a random Zr atom of a cell. The film only relaxes about the defect, and isn't melted or annealed with it, so an impurity that was there during growth may be bonded otherwise. Our plane-wave PAW DFT code relaxed each charge at fixed volume and spin, first in r²SCAN (500 eV) from distorted starts and from the neighbouring charges' structures, and then in HSE06 (450 eV) from the best of those, at Γ. Spin–orbit coupling and zero-point motion are left out. Charged cells have Kumagai and Oba's correction, and vertical levels that of Gake et al., both in our own code, with the film's dielectric constants from perturbation theory in r²SCAN, at Γ in one to three of its cells.", "known_error": "In our tests, mostly on vacancies, H and main-group guests in oxides and nitrides, a site's thermodynamic level in HSE06 moved by 0.05 eV in VASP at the same structures (root mean square), by 0.2 in a cell four times as large, and by 0.2 with 60% more starts, which moved a mean of six sites by 0.1. Most hardly moved, and a few by 1 eV or more. Those starts moved HSE06's vertical levels by 0.4 eV, and formation energies in both HSE06 and r²SCAN by 0.2, apart from two sites in Si₃N₄. Where we compared them, HSE06's gaps of such cells lay from about 1.5 eV under measured ones (SiO₂ and AlN) to about 1 over (Nb₂O₅), so whether a level near an edge is in a real film's gap isn't settled.", "check_against_measurements": "In HSE06, eleven vertical levels in amorphous oxides were 0.9 eV from measured absorption, photoemission and detrapping energies (root mean square), which misses our bar of 0.6, though an absorption also has the attraction that these leave out. The error in a change was 1.2 eV, against 2.1 for predicting none. HSE06's thermodynamic levels in two silicate glasses failed against redox potentials in melts: under 80% of pairs were in order, and changes were worse than predicting none. A melt compensates each charge and these cells don't, and the errors follow the defect's charge, by about 1 eV for each unit.", "definitions": "A level is the Fermi level at which two relaxed charges are equal in energy, whatever barrier lies between them. A vertical level keeps the atoms of its first charge, and has no attraction between electron and hole. Each method's edges are its own highest filled and lowest empty levels of the same cell with nothing added. They can be tail states, and they and the film's own traps can lie on the miscoordinated atoms that a fast quench leaves. U is the level at which a charge gains an electron less that at which it loses one. It is given only at sites where every carrier is on or beside the defect, and the spin on the Os changes in both steps with no bond between anions made or broken, so its mean needn't be the difference of the mean levels. A carrier counts as spread if under about half of it lies in a sphere of 15 atoms' volume. So small a cell can't hold a shallow, hydrogen-like state. A state with no unpaired electron is spin-restricted. Each method has its own state of each charge, which is the lowest that it found, except that one with a spread carrier has to be 0.7 eV lower to count, and one with a carrier trapped elsewhere 0.5 eV. Charges that weren't tried can be lower, as the film itself can trap further carriers. A bond is any contact within 0.45 Å of the covalent radii's sum that no third atom bridges at over 80°. Formation energies have the Fermi level at the method's own valence edge, and exchange atoms with hcp Os and ω-Zr. They leave out what the glass itself gained, where undoing the defect shows a gain. If the Os held all the change, its formal valence would be the charge plus 4. An atom's spin or share is that in its Voronoi cell.", "charges_tried": ["+2", "+1", "0", "−1", "−2"], "site": "4 of 6", "place_angstrom": [5.1, 5.24, 5.52], "bonds_of_the_Zr_that_was_there_in_r2scan": "O at 2.07, O at 2.11, O at 2.15, O at 2.16, O at 2.23, O at 2.34, O at 2.38, O at 2.39 Å", "the_host_cells_atoms_by_number_of_bonds_in_r2scan": {"O": {"2": 1, "3": 39, "4": 31, "5": 1}, "Zr": {"5": 1, "6": 10, "7": 18, "8": 6, "9": 1}}, "structure_before_relaxing_made_from_the_r2scan_host": {"lattice_angstrom": [[11.041, -0.107, 0.122], [-0.105, 10.782, 0.028], [0.122, 0.026, 10.953]], "positions_angstrom": {"O1": [5.51, 8.08, 8.32], "O2": [8.86, 9.59, 6.84], "O3": [7.61, 2.28, 3.08], "O4": [1.16, 2.98, 8.62], "O5": [11.15, 0.5, 3.02], "O6": [10.38, 8.75, 3.16], "O7": [1.52, 3.02, 2.98], "O8": [6.47, 6.99, 5.69], "O9": [3.62, 4.67, 4.07], "O10": [1.68, 5.75, 6.64], "O11": [10.13, 2.62, 3.97], "O12": [0.01, 10.02, 5.31], "O13": [8.97, 2.96, 6.81], "O14": [3.44, 6.19, 1.74], "O15": [5.95, 10.81, 1.0], "O16": [10.96, 1.45, 0.61], "O17": [1.36, 7.7, 2.43], "O18": [6.65, 10.37, 7.87], "O19": [3.98, 9.47, 10.57], "O20": [6.3, 4.5, 7.44], "O21": [0.98, 7.93, 10.6], "O22": [0.72, 5.46, 1.34], "O23": [4.55, 5.43, 10.55], "O24": [4.47, 9.23, 6.11], "O25": [5.47, 8.26, 1.84], "O26": [9.02, 11.32, 9.09], "O27": [6.74, 1.75, 6.03], "O28": [7.2, 5.17, 1.77], "O29": [3.93, 6.95, 5.13], "O30": [5.68, 6.32, 3.46], "O31": [2.52, 0.99, 10.52], "O32": [7.64, -1.32, 10.39], "O33": [5.76, 2.84, 0.75], "O34": [9.82, 8.29, 8.94], "O35": [1.56, 7.88, 5.03], "O36": [2.75, 9.08, 8.3], "O37": [1.91, 10.08, 1.52], "O38": [4.08, 3.5, 6.29], "O39": [7.22, 4.72, 9.86], "O40": [0.88, 5.55, 4.19], "O41": [8.94, 8.22, 0.98], "O42": [7.56, 8.13, 3.37], "O43": [6.88, 9.59, 5.28], "O44": [6.84, 4.45, 4.73], "O45": [9.06, 0.79, 5.12], "O46": [0.67, 7.89, 7.31], "O47": [8.34, 10.53, 2.71], "O48": [5.5, -0.41, 3.36], "O49": [9.83, 6.15, 10.54], "O50": [5.21, 0.97, 9.47], "O51": [3.99, 3.34, 8.91], "O52": [4.86, 1.91, 4.15], "O53": [9.47, 3.35, 9.7], "O54": [9.57, 6.08, 2.7], "O55": [1.84, 5.56, 9.3], "O56": [7.26, 2.23, 8.6], "O57": [9.19, 7.46, 5.36], "O58": [6.47, 7.07, 10.67], "O59": [8.13, 1.59, 0.54], "O60": [2.18, 0.72, 4.27], "O61": [10.13, 5.5, 7.65], "O62": [3.83, 1.21, 1.72], "O63": [4.37, 0.84, 7.04], "O64": [9.39, 4.86, 4.84], "O65": [3.43, 8.74, 3.34], "O66": [2.5, 3.34, 0.59], "O67": [1.54, 2.87, 5.88], "O68": [10.7, 0.94, 7.19], "O69": [9.55, 3.51, 1.63], "O70": [7.68, 6.7, 8.24], "O71": [0.52, 10.59, 9.18], "O72": [4.08, 5.98, 7.49], "Zr73": [10.72, 9.62, 7.65], "Zr74": [2.8, 7.58, 6.77], "Zr75": [7.3, 9.25, 1.59], "Zr76": [3.0, 2.78, 4.47], "Zr77": [8.45, 4.33, 8.25], "Zr78": [0.15, 6.69, 9.0], "Zr79": [5.44, 2.51, 7.7], "Zr80": [7.26, 0.61, 10.04], "Zr81": [8.38, 7.53, 10.12], "Zr82": [1.66, 1.44, 1.62], "Zr83": [7.89, 3.7, 0.48], "Zr84": [10.78, 4.38, 3.03], "Zr85": [10.85, 1.71, 9.5], "Zr86": [5.32, 11.05, 5.41], "Zr87": [4.04, 9.83, 1.67], "Zr88": [5.87, 1.57, 2.38], "Zr89": [5.41, 8.26, 4.19], "Zr90": [10.85, 6.29, 5.84], "Zr91": [1.23, 9.45, 3.61], "Zr92": [1.96, 9.71, 10.28], "Zr93": [7.88, 6.15, 3.91], "Zr94": [2.4, 4.1, 7.58], "Zr95": [9.0, 9.47, 4.52], "Zr96": [2.4, 5.25, 0.23], "Zr97": [5.48, 6.19, 1.32], "Zr98": [2.59, 6.54, 3.58], "Zr99": [8.26, 3.01, 4.91], "Zr100": [0.26, 1.38, 5.06], "Zr101": [9.49, 1.45, 2.2], "Zr102": [7.15, 8.35, 7.05], "Zr103": [4.1, 2.28, 10.67], "Zr104": [10.69, 7.28, 1.55], "Zr105": [8.44, 0.9, 7.16], "Zr106": [4.62, 9.93, 8.41], "Zr107": [5.67, 6.0, 8.92], "Os108": [5.1, 5.24, 5.52]}}, "gap_in_hse06_ev": 4.98, "gap_in_r2scan_ev": 3.82, "levels": [{"charges": "+2/+1", "above_valence_edge_in_hse06_ev": 1.28, "below_conduction_edge_in_hse06_ev": 3.7, "above_valence_edge_in_r2scan_ev": 0.74}, {"charges": "+1/0", "above_valence_edge_in_hse06_ev": 2.17, "below_conduction_edge_in_hse06_ev": 2.81, "above_valence_edge_in_r2scan_ev": 1.52}, {"charges": "0/−1", "above_valence_edge_in_hse06_ev": 3.09, "below_conduction_edge_in_hse06_ev": 1.89, "above_valence_edge_in_r2scan_ev": 2.39}, {"charges": "−1/−2", "above_valence_edge_in_hse06_ev": 3.66, "below_conduction_edge_in_hse06_ev": 1.31, "above_valence_edge_in_r2scan_ev": 2.89}], "vertical_levels": [{"from_charge": "+2", "to_charge": "+1", "above_valence_edge_in_hse06_ev": 2.57, "below_conduction_edge_in_hse06_ev": 2.41}, {"from_charge": "+1", "to_charge": "+2", "above_valence_edge_in_hse06_ev": -0.07, "below_conduction_edge_in_hse06_ev": 5.05, "notes_on_hse06": ["Here it lies within the valence band."]}, {"from_charge": "+1", "to_charge": "0", "above_valence_edge_in_hse06_ev": 3.06, "below_conduction_edge_in_hse06_ev": 1.92}, {"from_charge": "0", "to_charge": "+1", "above_valence_edge_in_hse06_ev": 1.31, "below_conduction_edge_in_hse06_ev": 3.67}, {"from_charge": "0", "to_charge": "−1", "above_valence_edge_in_hse06_ev": 4.01, "below_conduction_edge_in_hse06_ev": 0.97}, {"from_charge": "−1", "to_charge": "0", "above_valence_edge_in_hse06_ev": 2.21, "below_conduction_edge_in_hse06_ev": 2.76}, {"from_charge": "−1", "to_charge": "−2", "above_valence_edge_in_hse06_ev": 4.54, "below_conduction_edge_in_hse06_ev": 0.44}, {"from_charge": "−2", "to_charge": "−1", "above_valence_edge_in_hse06_ev": 2.76, "below_conduction_edge_in_hse06_ev": 2.22}], "u_by_charge_in_hse06_ev": {"+1": 0.89, "0": 0.92, "−1": 0.57}, "states_in_hse06": [{"charge": "+2", "unpaired_electrons": 2, "carriers": "on or beside the defect", "lowest_of_the_charges_tried_at_fermi_levels": "below 1.28 eV", "formation_energy_in_r2scan_ev": 7.66, "correction_included_in_hse06_ev": 0.27, "bonds_of_the_added_Os": "O at 1.89, O at 1.99, O at 1.99, O at 2.01, O at 2.03, O at 2.03, O at 2.09 Å", "atoms_with_most_spin": [{"atom": "Os108", "spin": 1.33}, {"atom": "O44", "spin": 0.24, "from_the_added_atom_angstrom": 1.9, "bonds": "Os at 1.89, Zr at 2.22, Zr at 2.36 Å"}], "other_minima": [{"uncorrected_energy_over_this_in_hse06_ev": 0.27, "unpaired_electrons": 2}], "unpaired_electrons_tried_in_either_method": [0, 2], "starts": {"HSE06": 2, "r²SCAN": 15}, "largest_force_ev_per_angstrom": 0.024, "relaxed_positions_of_atoms_that_moved_over_0.15_angstrom": {"O8": [6.41, 6.79, 5.64], "O9": [3.8, 4.69, 4.26], "O20": [6.2, 4.53, 7.28], "O24": [4.36, 9.18, 6.02], "O29": [4.02, 6.8, 5.16], "O30": [5.65, 6.39, 3.26], "O39": [7.16, 4.6, 9.74], "O44": [6.43, 4.35, 4.74], "O57": [9.22, 7.56, 5.56], "O64": [9.03, 4.79, 4.61], "Zr90": [10.93, 6.48, 5.9], "Zr93": [7.68, 6.02, 3.63], "Zr102": [7.28, 8.25, 6.99], "Os108": [5.06, 5.2, 5.74]}}, {"charge": "+1", "unpaired_electrons": 3, "carriers": "on or beside the defect", "lowest_of_the_charges_tried_at_fermi_levels": "above 1.28 eV and below 2.17 eV", "formation_energy_in_r2scan_ev": 8.4, "correction_included_in_hse06_ev": 0.08, "bonds_of_the_added_Os": "O at 1.93, O at 1.95, O at 1.97, O at 2.00, O at 2.00, O at 2.03 Å", "atoms_with_most_spin": [{"atom": "Os108", "spin": 2.08}, {"atom": "O44", "spin": 0.21, "from_the_added_atom_angstrom": 1.9, "bonds": "Os at 1.93, Zr at 2.15, Zr at 2.29 Å"}, {"atom": "O8", "spin": 0.13, "from_the_added_atom_angstrom": 2.0, "bonds": "Os at 1.97, Zr at 2.20, Zr at 2.29, Zr at 2.61 Å"}, {"atom": "O20", "spin": 0.12, "from_the_added_atom_angstrom": 2.0, "bonds": "Os at 1.95, Zr at 2.25, Zr at 2.26, Zr at 2.42 Å"}], "other_minima": [{"uncorrected_energy_over_this_in_hse06_ev": 0.41, "unpaired_electrons": 1}], "unpaired_electrons_tried_in_either_method": [1, 3], "starts": {"HSE06": 2, "r²SCAN": 12}, "largest_force_ev_per_angstrom": 0.033, "relaxed_positions_of_atoms_that_moved_over_0.15_angstrom": {"O1": [5.76, 8.08, 8.33], "O2": [8.85, 9.84, 6.66], "O7": [1.34, 2.91, 3.04], "O9": [3.3, 4.59, 3.59], "O10": [1.7, 5.85, 6.83], "O13": [8.87, 3.09, 6.75], "O14": [3.4, 6.4, 1.62], "O24": [4.34, 9.12, 6.0], "O29": [3.99, 6.63, 5.14], "O30": [5.66, 6.39, 3.32], "O34": [9.38, 8.41, 8.55], "O36": [2.89, 9.01, 8.33], "O38": [4.13, 3.73, 6.21], "O40": [0.73, 5.63, 4.27], "O43": [6.81, 9.47, 5.36], "O44": [6.53, 4.47, 4.81], "O45": [8.98, 0.91, 5.05], "O49": [9.93, 6.28, 10.44], "O57": [9.2, 7.62, 5.64], "O60": [2.15, 0.72, 4.12], "O64": [9.09, 4.84, 4.62], "O70": [7.74, 6.5, 8.29], "O72": [4.23, 6.07, 7.54], "Zr73": [10.66, 9.75, 7.57], "Zr78": [0.32, 6.66, 8.95], "Zr90": [10.9, 6.51, 5.92], "Zr93": [7.71, 6.04, 3.63], "Zr102": [7.52, 8.3, 7.1], "Zr106": [4.77, 9.84, 8.49], "Zr107": [5.79, 6.02, 9.02], "Os108": [5.29, 5.34, 6.0]}}, {"charge": "0", "unpaired_electrons": 2, "carriers": "on or beside the defect", "lowest_of_the_charges_tried_at_fermi_levels": "above 2.17 eV and below 3.09 eV", "formation_energy_in_r2scan_ev": 9.92, "bonds_of_the_added_Os": "O at 1.96, O at 2.02, O at 2.03, O at 2.04, O at 2.08, O at 2.08 Å", "atoms_with_most_spin": [{"atom": "Os108", "spin": 1.48}, {"atom": "O44", "spin": 0.16, "from_the_added_atom_angstrom": 2.0, "bonds": "Os at 1.96, Zr at 2.11, Zr at 2.23 Å"}, {"atom": "O72", "spin": 0.11, "from_the_added_atom_angstrom": 2.0, "bonds": "Os at 2.02, Zr at 2.16, Zr at 2.24, Zr at 2.62 Å"}], "other_minima": [{"uncorrected_energy_over_this_in_hse06_ev": 0.88, "unpaired_electrons": 4}], "unpaired_electrons_tried_in_either_method": [0, 2, 4], "starts": {"HSE06": 2, "r²SCAN": 13}, "largest_force_ev_per_angstrom": 0.016, "relaxed_positions_of_atoms_that_moved_over_0.15_angstrom": {"O7": [1.33, 2.92, 3.04], "O9": [3.29, 4.58, 3.61], "O14": [3.41, 6.37, 1.62], "O24": [4.37, 9.15, 6.01], "O29": [3.98, 6.69, 5.12], "O30": [5.66, 6.38, 3.3], "O38": [4.12, 3.66, 6.26], "O40": [0.75, 5.63, 4.23], "O44": [6.61, 4.5, 4.86], "O57": [9.22, 7.58, 5.57], "O64": [9.14, 4.84, 4.67], "Zr90": [10.89, 6.46, 5.89], "Zr93": [7.71, 6.05, 3.69], "Zr102": [7.31, 8.32, 7.04], "Os108": [5.3, 5.35, 6.03]}}, {"charge": "−1", "unpaired_electrons": 1, "carriers": "on or beside the defect", "lowest_of_the_charges_tried_at_fermi_levels": "above 3.09 eV and below 3.66 eV", "formation_energy_in_r2scan_ev": 12.3, "correction_included_in_hse06_ev": 0.06, "bonds_of_the_added_Os": "O at 2.04, O at 2.08, O at 2.08, O at 2.08, O at 2.10, O at 2.16 Å", "atoms_with_most_spin": [{"atom": "Os108", "spin": 0.8}], "other_minima": [{"uncorrected_energy_over_this_in_hse06_ev": 0.55, "unpaired_electrons": 3}], "unpaired_electrons_tried_in_either_method": [1, 3, 5], "starts": {"HSE06": 2, "r²SCAN": 14}, "largest_force_ev_per_angstrom": 0.028, "relaxed_positions_of_atoms_that_moved_over_0.15_angstrom": {"O7": [1.36, 2.92, 3.03], "O9": [3.34, 4.58, 3.64], "O14": [3.45, 6.36, 1.65], "O20": [6.32, 4.43, 7.58], "O29": [4.0, 6.74, 5.15], "O30": [5.76, 6.41, 3.33], "O44": [6.8, 4.57, 4.91], "O72": [4.03, 5.94, 7.64], "Os108": [5.32, 5.4, 6.1]}}, {"charge": "−2", "unpaired_electrons": 0, "carriers": "on or beside the defect", "lowest_of_the_charges_tried_at_fermi_levels": "above 3.66 eV", "formation_energy_in_r2scan_ev": 15.19, "correction_included_in_hse06_ev": 0.27, "bonds_of_the_added_Os": "O at 2.07, O at 2.11, O at 2.13, O at 2.16, O at 2.17, O at 2.19 Å", "other_minima": [{"uncorrected_energy_over_this_in_hse06_ev": 0.47, "unpaired_electrons": 2}], "unpaired_electrons_tried_in_either_method": [0, 2, 4], "starts": {"HSE06": 2, "r²SCAN": 13}, "largest_force_ev_per_angstrom": 0.033, "relaxed_positions_of_atoms_that_moved_over_0.15_angstrom": {"O7": [1.36, 2.93, 3.03], "O9": [3.35, 4.59, 3.65], "O14": [3.45, 6.37, 1.65], "O20": [6.41, 4.39, 7.59], "O28": [7.11, 5.05, 1.68], "O29": [4.0, 6.79, 5.12], "O30": [5.81, 6.43, 3.32], "O38": [4.08, 3.65, 6.33], "O44": [6.84, 4.61, 4.93], "O72": [3.9, 6.0, 7.73], "Os108": [5.3, 5.47, 6.21]}}]}